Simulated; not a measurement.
{"formula": "Sr13Al6Si8O", "space_group": "C2/m", "property": "pair of antisites", "of": {"defect": "Al and Si on each other's sites", "charge": 0}, "method": {"name": "r²SCAN supercell, relaxed in a fixed cell", "program": "dft", "known_error": "It wasn't checked against measurement; in our tests larger cells changed it by up to 0.52 eV, and may change it by more where the two atoms aren't neighbours or leave their sites."}, "notes": ["Two nearby atoms of unlike elements, from among Al, Si and Sr, were exchanged in a supercell of 56 atoms that repeats every 9.7 Å, and all atoms were relaxed in the fixed cell.", "An element's sites are numbered in the order in which the structure lists them."], "values": {"energy_to_exchange_two_nearby_atoms_eV": 0.3}, "structure": {"cell": {"a": 22.861, "b": 4.833, "c": 17.538, "beta": 125.25}, "sites": [["Sr", "2a", 0, 0, 0], ["Sr", "4i", 0.3056, 0, 0.3523], ["Sr", "4i", 0.3061, 0, 0.1089], ["Sr", "4i", 0.3154, 0, 0.609], ["Sr", "4i", 0.3475, 0, 0.8843], ["Sr", "4i", 0.4974, 0, 0.1402], ["Sr", "4i", 0.4984, 0, 0.3797], ["Al", "4i", 0.0658, 0, 0.3092], ["Al", "4i", 0.0692, 0, 0.5523], ["Al", "4i", 0.0726, 0, 0.7948], ["Si", "4i", 0.13, 0, 0.2338], ["Si", "4i", 0.1325, 0, 0.965], ["Si", "4i", 0.1386, 0, 0.4834], ["Si", "4i", 0.1443, 0, 0.7282], ["O", "2b", 0, 0.5, 0]], "relaxed_in": "r²SCAN", "starting_structure": "a calculated one from the Materials Project"}, "ground_state": {"method": "r²SCAN", "program": "dft", "energy_above_hull_meV_per_atom": 5, "magnetic_order": "none"}, "notes_on_the_results": {"notes": ["The cheapest pair that stays exchanged is Al3–Si4 (2.50 Å), whose exchange takes 0.30 eV.", "The mean distance to the atoms that were nearest to each site goes from 2.52 to 2.46 Å with Si on Al3's site (2 Al and 1 Si) and from 2.51 to 2.55 Å with Al on Si4's site (1 Al and 1 Si).", "A learned potential (PET-OMat) gave DFT its first guesses, and found no other low minimum by pushing the atoms around this pair, leaving aside any in which it goes back. Also relaxed: Al2–Si4 (2.52 Å), 0.09 eV higher; Al1–Si3 (2.50 Å), 0.12 eV higher; Al1–Si4 (4.46 Å), 0.20 eV higher; Al2–Si3 (2.49 Å), 0.22 eV higher; Al1–Si1 (2.48 Å), 0.33 eV higher; Al3–Si2 (2.46 Å), 0.38 eV higher; Al3–Si3 (4.46 Å), 0.39 eV higher; Al3–Si1 (4.36 Å), 0.52 eV higher; Al1–Si2 (4.30 Å), 0.54 eV higher; Al2–Si1 (6.12 Å), 0.62 eV higher; Al2–Si1 (6.49 Å), 0.62 eV higher; Al2–Si2 (7.44 Å), 0.64 eV higher; and 5 more. Part of that comparison is only on the relaxation's coarser k-points. Si2–Sr3 (3.25 Å), Al3–Sr3 (3.31 Å), Si1–Sr2 (3.29 Å), Al1–Sr4 (3.28 Å), Si1–Sr5 (3.41 Å), Si4–Sr3 (3.40 Å), Si2–Sr5 (3.41 Å), Al2–Sr2 (3.36 Å), Si4–Sr5 (3.79 Å), Si3–Sr4 (3.30 Å), Si2–Sr6 (3.43 Å), Si1–Sr6 (3.46 Å), Si1–Sr4 (3.32 Å), Si3–Sr4 (3.40 Å), Al2–Sr7 (3.46 Å), Si4–Sr2 (3.32 Å), Si2–Sr3 (3.40 Å), Al1–Sr7 (3.46 Å), Si3–Sr2 (3.40 Å), Si1–Sr1 (3.40 Å), Si4–Sr7 (3.60 Å), Si2–Sr1 (3.42 Å), Si3–Sr7 (3.56 Å), Si1–Sr5 (6.28 Å), another Si4–Sr2 (3.32 Å), Si1–Sr6 (5.94 Å) and another Al1–Sr7 (3.46 Å) don't count, since on relaxing one of the two atoms goes back to its own site, or to another site of its element, or a like atom takes the site that it left. Further pairs were relaxed only with that potential, which puts Al3–Sr4 (5.38 Å), Al1–Sr3 (5.42 Å), Al2–Sr7 (3.43 Å) and 39 more higher, though it can misrank them, but can't rule out Si4–Sr1 (7.07 Å), another Si4–Sr1 (7.07 Å), Si3–Sr3 (6.94 Å) and 6 more."]}, "run_times": {"this_property": ["The learned potential PET-OMat, relaxations of a supercell with an antisite pair, 2 runs (56 atoms): 82 s (23 defect positions) and 3.1 min (72 defect positions) on 16 vCPUs (AMD EPYC).", "r²SCAN relaxation in a fixed cell, 47 runs (56 atoms, 12 k-points): from 54 s (4 steps) to 15 min (27 steps) on 16 vCPUs, summing to 2.1 h.", "r²SCAN single point, 8 runs: from 21 s (28 atoms, 24 k-points) to 7.0 min (56 atoms, 96 k-points) on 16 vCPUs (Intel Xeon), summing to 33 min.", "Together these used 43 vCPU-hours.", "Its runs, timed or not, include those on the perfect crystal."]}}